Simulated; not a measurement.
{"formula": "Ba(VO)2(PO4)2", "space_group": "P2_1/c", "property": "infrared spectrum", "method": {"name": "r²SCAN+U (U = 1 eV on V), from the harmonic vibrations at Γ and the Born charges, with those charges from Berry phases, and with the electronic permittivity in HSE06", "program": "dft", "known_error": "In our tests of r²SCAN on 200 measured infrared and Raman lines of 41 crystals, half of the frequencies were within 1.6% and nine in ten within 7%, soft ones worst, but no intensity was compared with a measurement; none of those tests was on a magnet."}, "notes": ["In our tests HSE06's electronic permittivity was 5% below the measured one in MnO, and 7 to 25% below PBEsol+U's in four oxides.", "By symmetry, the optical modes are 45Ag + 45Bg, seen in Raman spectra alone; and 44Au + 43Bu, seen in infrared spectra alone.", "Only a few kinds of bond are examined in naming a mode's motion, so it may also stretch others.", "The lines are at their harmonic, transverse frequencies. Stability away from Γ wasn't calculated. Intensities are areas, averaged over directions and for a mole of the formula as it's written. A relative one has the largest as 100, and is null where symmetry forbids the line. Brackets give the direction of the field that is absorbed. Only the main shares of the kinetic energy are given.", "The remaining notes are on the crystal's structure and ground state.", "r²SCAN+U can choose the wrong magnetic order, or give one to a crystal that really has none.", "A U can give moments to a compound with one d electron that really has none, as it does the metal SrVO₃, and VO₂, whose ions really pair."], "caution": "Some of these results are doubtful; see the notes after them.", "values": {"infrared_active_lines": 87, "strongest_line_cm-1": 985, "its_intensity_km_per_mol": 1371, "total_intensity_km_per_mol": 12376, "highest_polar_longitudinal_frequency_cm-1": 1201, "lines": [{"frequency_cm-1": 47, "symmetry": "Au (∥ b)", "relative_intensity": 0, "raman_active": false, "kinetic_energy": "O 48%, Ba 33%"}, {"frequency_cm-1": 53, "symmetry": "Ag", "relative_intensity": null, "raman_active": true, "kinetic_energy": "Ba 71%, O 16%"}, {"frequency_cm-1": 54, "symmetry": "Bg", "relative_intensity": null, "raman_active": true, "kinetic_energy": "Ba 72%, O 15%"}, {"frequency_cm-1": 60, "symmetry": "Bu (⊥ b)", "relative_intensity": 1, "raman_active": false, "kinetic_energy": "Ba 68%, O 17%"}, {"frequency_cm-1": 62, "symmetry": "Bg", "relative_intensity": null, "raman_active": true, "kinetic_energy": "O 38%, Ba 32%, V 17%"}, {"frequency_cm-1": 66, "symmetry": "Au (∥ b)", "relative_intensity": 0, "raman_active": false, "kinetic_energy": "Ba 56%, O 24%"}, {"frequency_cm-1": 67, "symmetry": "Bu (⊥ b)", "relative_intensity": 0, "raman_active": false, "kinetic_energy": "O 65%, V 16%"}, {"frequency_cm-1": 70, "symmetry": "Ag", "relative_intensity": null, "raman_active": true, "kinetic_energy": "Ba 64%, O 24%"}, {"frequency_cm-1": 74, "symmetry": "Ag", "relative_intensity": null, "raman_active": true, "kinetic_energy": "Ba 60%, O 28%"}, {"frequency_cm-1": 80, "symmetry": "Au (∥ b)", "relative_intensity": 0, "raman_active": false, "kinetic_energy": "Ba 73%, O 24%"}, {"frequency_cm-1": 82, "symmetry": "Bg", "relative_intensity": null, "raman_active": true, "kinetic_energy": "O 80%"}, {"frequency_cm-1": 84, "symmetry": "Ag", "relative_intensity": null, "raman_active": true, "kinetic_energy": "O 44%, Ba 37%"}, {"frequency_cm-1": 90, "symmetry": "Bu (⊥ b)", "relative_intensity": 6, "raman_active": false, "kinetic_energy": "Ba 48%, O 36%"}, {"frequency_cm-1": 91, "symmetry": "Bg", "relative_intensity": null, "raman_active": true, "kinetic_energy": "Ba 75%, O 15%"}, {"frequency_cm-1": 92, "symmetry": "Ag", "relative_intensity": null, "raman_active": true, "kinetic_energy": "O 57%, V 22%, P 18%"}, {"frequency_cm-1": 97, "symmetry": "Au (∥ b)", "relative_intensity": 1, "raman_active": false, "kinetic_energy": "O 57%, Ba 19%"}, {"frequency_cm-1": 97, "symmetry": "Bu (⊥ b)", "relative_intensity": 1, "raman_active": false, "kinetic_energy": "O 64%, Ba 19%"}, {"frequency_cm-1": 106, "symmetry": "Bg", "relative_intensity": null, "raman_active": true, "kinetic_energy": "Ba 61%, O 24%"}, {"frequency_cm-1": 108, "symmetry": "Ag", "relative_intensity": null, "raman_active": true, "kinetic_energy": "O 64%, P 16%"}, {"frequency_cm-1": 110, "symmetry": "Bg", "relative_intensity": null, "raman_active": true, "kinetic_energy": "O 49%, V 25%, P 16%"}, {"frequency_cm-1": 110, "symmetry": "Au (∥ b)", "relative_intensity": 3, "raman_active": false, "kinetic_energy": "Ba 42%, O 34%"}, {"frequency_cm-1": 118, "symmetry": "Bu (⊥ b)", "relative_intensity": 2, "raman_active": false, "kinetic_energy": "Ba 51%, O 29%, V 15%"}, {"frequency_cm-1": 122, "symmetry": "Au (∥ b)", "relative_intensity": 0, "raman_active": false, "kinetic_energy": "O 47%, V 33%"}, {"frequency_cm-1": 129, "symmetry": "Ag", "relative_intensity": null, "raman_active": true, "kinetic_energy": "Ba 36%, O 30%, V 27%"}, {"frequency_cm-1": 134, "symmetry": "Bg", "relative_intensity": null, "raman_active": true, "kinetic_energy": "O 64%, P 18%"}, {"frequency_cm-1": 137, "symmetry": "Au (∥ b)", "relative_intensity": 1, "raman_active": false, "kinetic_energy": "O 66%, Ba 15%"}, {"frequency_cm-1": 139, "symmetry": "Bg", "relative_intensity": null, "raman_active": true, "kinetic_energy": "O 51%, V 34%"}, {"frequency_cm-1": 140, "symmetry": "Ag", "relative_intensity": null, "raman_active": true, "kinetic_energy": "O 66%, V 23%"}, {"frequency_cm-1": 143, "symmetry": "Bu (⊥ b)", "relative_intensity": 2, "raman_active": false, "kinetic_energy": "O 59%, Ba 26%"}, {"frequency_cm-1": 148, "symmetry": "Bg", "relative_intensity": null, "raman_active": true, "kinetic_energy": "O 58%, V 19%"}, {"frequency_cm-1": 152, "symmetry": "Ag", "relative_intensity": null, "raman_active": true, "kinetic_energy": "O 65%, V 32%"}, {"frequency_cm-1": 154, "symmetry": "Au (∥ b)", "relative_intensity": 0, "raman_active": false, "kinetic_energy": "O 62%, V 22%"}, {"frequency_cm-1": 154, "symmetry": "Bu (⊥ b)", "relative_intensity": 0, "raman_active": false, "kinetic_energy": "O 64%, V 31%"}, {"frequency_cm-1": 160, "symmetry": "Au (∥ b)", "relative_intensity": 0, "raman_active": false, "kinetic_energy": "O 51%, V 34%"}, {"frequency_cm-1": 165, "symmetry": "Bu (⊥ b)", "relative_intensity": 0, "raman_active": false, "kinetic_energy": "O 62%, P 20%"}, {"frequency_cm-1": 175, "symmetry": "Ag", "relative_intensity": null, "raman_active": true, "kinetic_energy": "O 67%, V 21%"}, {"frequency_cm-1": 177, "symmetry": "Bg", "relative_intensity": null, "raman_active": true, "kinetic_energy": "O 65%, V 23%"}, {"frequency_cm-1": 182, "symmetry": "Au (∥ b)", "relative_intensity": 0, "raman_active": false, "kinetic_energy": "O 58%, V 31%"}, {"frequency_cm-1": 186, "symmetry": "Bu (⊥ b)", "relative_intensity": 0, "raman_active": false, "kinetic_energy": "O 64%, V 24%"}, {"frequency_cm-1": 187, "symmetry": "Ag", "relative_intensity": null, "raman_active": true, "kinetic_energy": "O 76%"}, {"frequency_cm-1": 189, "symmetry": "Au (∥ b)", "relative_intensity": 0, "raman_active": false, "kinetic_energy": "O 72%"}, {"frequency_cm-1": 190, "symmetry": "Bg", "relative_intensity": null, "raman_active": true, "kinetic_energy": "O 73%, V 18%"}, {"frequency_cm-1": 194, "symmetry": "Ag", "relative_intensity": null, "raman_active": true, "kinetic_energy": "O 61%, V 36%"}, {"frequency_cm-1": 201, "symmetry": "Bu (⊥ b)", "relative_intensity": 0, "raman_active": false, "kinetic_energy": "O 86%"}, {"frequency_cm-1": 207, "symmetry": "Au (∥ b)", "relative_intensity": 0, "raman_active": false, "kinetic_energy": "O 87%"}, {"frequency_cm-1": 209, "symmetry": "Bg", "relative_intensity": null, "raman_active": true, "kinetic_energy": "O 80%, V 16%"}, {"frequency_cm-1": 210, "symmetry": "Bg", "relative_intensity": null, "raman_active": true, "kinetic_energy": "O 79%"}, {"frequency_cm-1": 211, "symmetry": "Ag", "relative_intensity": null, "raman_active": true, "kinetic_energy": "O 72%, V 16%"}, {"frequency_cm-1": 224, "symmetry": "Ag", "relative_intensity": null, "raman_active": true, "kinetic_energy": "O 85%"}, {"frequency_cm-1": 225, "symmetry": "Bg", "relative_intensity": null, "raman_active": true, "kinetic_energy": "O 74%, V 22%"}, {"frequency_cm-1": 228, "symmetry": "Bu (⊥ b)", "relative_intensity": 1, "raman_active": false, "kinetic_energy": "O 79%, V 15%"}, {"frequency_cm-1": 234, "symmetry": "Au (∥ b)", "relative_intensity": 0, "raman_active": false, "kinetic_energy": "O 84%"}, {"frequency_cm-1": 239, "symmetry": "Ag", "relative_intensity": null, "raman_active": true, "kinetic_energy": "O 76%, P 17%"}, {"frequency_cm-1": 242, "symmetry": "Bu (⊥ b)", "relative_intensity": 1, "raman_active": false, "kinetic_energy": "O 85%"}, {"frequency_cm-1": 246, "symmetry": "Au (∥ b)", "relative_intensity": 0, "raman_active": false, "kinetic_energy": "O 92%"}, {"frequency_cm-1": 246, "symmetry": "Bg", "relative_intensity": null, "raman_active": true, "kinetic_energy": "O 73%, V 20%"}, {"frequency_cm-1": 249, "symmetry": "Bu (⊥ b)", "relative_intensity": 0, "raman_active": false, "kinetic_energy": "O 74%, V 20%"}, {"frequency_cm-1": 253, "symmetry": "Ag", "relative_intensity": null, "raman_active": true, "kinetic_energy": "O 88%"}, {"frequency_cm-1": 253, "symmetry": "Au (∥ b)", "relative_intensity": 0, "raman_active": false, "kinetic_energy": "O 85%"}, {"frequency_cm-1": 265, "symmetry": "Bu (⊥ b)", "relative_intensity": 1, "raman_active": false, "kinetic_energy": "O 84%"}, {"frequency_cm-1": 266, "symmetry": "Au (∥ b)", "relative_intensity": 0, "raman_active": false, "kinetic_energy": "O 87%"}, {"frequency_cm-1": 268, "symmetry": "Bg", "relative_intensity": null, "raman_active": true, "kinetic_energy": "O 81%"}, {"frequency_cm-1": 271, "symmetry": "Ag", "relative_intensity": null, "raman_active": true, "kinetic_energy": "O 85%"}, {"frequency_cm-1": 273, "symmetry": "Bg", "relative_intensity": null, "raman_active": true, "kinetic_energy": "O 84%"}, {"frequency_cm-1": 276, "symmetry": "Bu (⊥ b)", "relative_intensity": 2, "raman_active": false, "kinetic_energy": "O 76%"}, {"frequency_cm-1": 279, "symmetry": "Bu (⊥ b)", "relative_intensity": 0, "raman_active": false, "kinetic_energy": "O 80%"}, {"frequency_cm-1": 281, "symmetry": "Au (∥ b)", "relative_intensity": 0, "raman_active": false, "kinetic_energy": "O 82%"}, {"frequency_cm-1": 293, "symmetry": "Bg", "relative_intensity": null, "raman_active": true, "kinetic_energy": "O 81%"}, {"frequency_cm-1": 294, "symmetry": "Ag", "relative_intensity": null, "raman_active": true, "kinetic_energy": "O 76%, P 16%"}, {"frequency_cm-1": 298, "symmetry": "Au (∥ b)", "relative_intensity": 0, "raman_active": false, "kinetic_energy": "O 70%, V 22%"}, {"frequency_cm-1": 299, "symmetry": "Bu (⊥ b)", "relative_intensity": 2, "raman_active": false, "kinetic_energy": "O 64%, V 31%"}, {"frequency_cm-1": 304, "symmetry": "Ag", "relative_intensity": null, "raman_active": true, "kinetic_energy": "O 68%, V 27%"}, {"frequency_cm-1": 307, "symmetry": "Bg", "relative_intensity": null, "raman_active": true, "kinetic_energy": "O 72%, V 19%"}, {"frequency_cm-1": 312, "symmetry": "Ag", "relative_intensity": null, "raman_active": true, "kinetic_energy": "O 76%, V 17%"}, {"frequency_cm-1": 318, "symmetry": "Bu (⊥ b)", "relative_intensity": 10, "raman_active": false, "kinetic_energy": "O 65%, V 25%"}, {"frequency_cm-1": 321, "symmetry": "Au (∥ b)", "relative_intensity": 2, "raman_active": false, "kinetic_energy": "O 63%, V 31%"}, {"frequency_cm-1": 328, "symmetry": "Bg", "relative_intensity": null, "raman_active": true, "kinetic_energy": "O 64%, V 21%"}, {"frequency_cm-1": 335, "symmetry": "Bu (⊥ b)", "relative_intensity": 2, "raman_active": false, "kinetic_energy": "O 79%"}, {"frequency_cm-1": 335, "symmetry": "Ag", "relative_intensity": null, "raman_active": true, "kinetic_energy": "O 74%, V 23%"}, {"frequency_cm-1": 337, "symmetry": "Bg", "relative_intensity": null, "raman_active": true, "kinetic_energy": "O 66%, V 30%"}, {"frequency_cm-1": 338, "symmetry": "Au (∥ b)", "relative_intensity": 0, "raman_active": false, "kinetic_energy": "O 76%"}, {"frequency_cm-1": 354, "symmetry": "Bg", "relative_intensity": null, "raman_active": true, "kinetic_energy": "O 59%, V 26%, P 15%"}, {"frequency_cm-1": 356, "symmetry": "Bu (⊥ b)", "relative_intensity": 22, "raman_active": false, "kinetic_energy": "O 60%, V 33%"}, {"frequency_cm-1": 357, "symmetry": "Au (∥ b)", "relative_intensity": 28, "raman_active": false, "kinetic_energy": "V 50%, O 47%"}, {"frequency_cm-1": 363, "symmetry": "Ag", "relative_intensity": null, "raman_active": true, "kinetic_energy": "O 59%, V 36%"}, {"frequency_cm-1": 371, "symmetry": "Ag", "relative_intensity": null, "raman_active": true, "kinetic_energy": "O 56%, V 37%"}, {"frequency_cm-1": 373, "symmetry": "Bg", "relative_intensity": null, "raman_active": true, "kinetic_energy": "O 57%, V 37%"}, {"frequency_cm-1": 377, "symmetry": "Bu (⊥ b)", "relative_intensity": 5, "raman_active": false, "kinetic_energy": "V 47%, O 45%"}, {"frequency_cm-1": 386, "symmetry": "Bu (⊥ b)", "relative_intensity": 19, "raman_active": false, "kinetic_energy": "O 78%, V 18%"}, {"frequency_cm-1": 390, "symmetry": "Au (∥ b)", "relative_intensity": 13, "raman_active": false, "kinetic_energy": "O 52%, V 41%"}, {"frequency_cm-1": 390, "symmetry": "Bg", "relative_intensity": null, "raman_active": true, "kinetic_energy": "O 70%, V 25%"}, {"frequency_cm-1": 391, "symmetry": "Au (∥ b)", "relative_intensity": 0, "raman_active": false, "kinetic_energy": "O 83%"}, {"frequency_cm-1": 399, "symmetry": "Ag", "relative_intensity": null, "raman_active": true, "kinetic_energy": "O 60%, V 32%"}, {"frequency_cm-1": 400, "symmetry": "Bg", "relative_intensity": null, "raman_active": true, "kinetic_energy": "O 70%, V 27%"}, {"frequency_cm-1": 402, "symmetry": "Au (∥ b)", "relative_intensity": 7, "raman_active": false, "kinetic_energy": "O 67%, V 28%"}, {"frequency_cm-1": 406, "symmetry": "Bu (⊥ b)", "relative_intensity": 12, "raman_active": false, "kinetic_energy": "O 66%, V 28%"}, {"frequency_cm-1": 407, "symmetry": "Ag", "relative_intensity": null, "raman_active": true, "kinetic_energy": "O 60%, V 36%"}, {"frequency_cm-1": 418, "symmetry": "Ag", "relative_intensity": null, "raman_active": true, "kinetic_energy": "O 80%"}, {"frequency_cm-1": 427, "symmetry": "Au (∥ b)", "relative_intensity": 0, "raman_active": false, "kinetic_energy": "O 76%, V 18%"}, {"frequency_cm-1": 437, "symmetry": "Bu (⊥ b)", "relative_intensity": 40, "raman_active": false, "kinetic_energy": "O 70%, V 28%"}, {"frequency_cm-1": 442, "symmetry": "Bg", "relative_intensity": null, "raman_active": true, "kinetic_energy": "O 85%"}, {"frequency_cm-1": 452, "symmetry": "Ag", "relative_intensity": null, "raman_active": true, "kinetic_energy": "O 78%, V 16%"}, {"frequency_cm-1": 459, "symmetry": "Bu (⊥ b)", "relative_intensity": 36, "raman_active": false, "kinetic_energy": "O 76%, V 20%"}, {"frequency_cm-1": 459, "symmetry": "Bg", "relative_intensity": null, "raman_active": true, "kinetic_energy": "O 67%, V 29%"}, {"frequency_cm-1": 469, "symmetry": "Au (∥ b)", "relative_intensity": 2, "raman_active": false, "kinetic_energy": "O 90%"}, {"frequency_cm-1": 475, "symmetry": "Au (∥ b)", "relative_intensity": 4, "raman_active": false, "kinetic_energy": "O 82%"}, {"frequency_cm-1": 475, "symmetry": "Ag", "relative_intensity": null, "raman_active": true, "kinetic_energy": "O 95%"}, {"frequency_cm-1": 478, "symmetry": "Bu (⊥ b)", "relative_intensity": 21, "raman_active": false, "kinetic_energy": "O 83%"}, {"frequency_cm-1": 478, "symmetry": "Bg", "relative_intensity": null, "raman_active": true, "kinetic_energy": "O 92%"}, {"frequency_cm-1": 483, "symmetry": "Bu (⊥ b)", "relative_intensity": 0, "raman_active": false, "kinetic_energy": "O 88%"}, {"frequency_cm-1": 483, "symmetry": "Bg", "relative_intensity": null, "raman_active": true, "kinetic_energy": "O 72%, P 18%"}, {"frequency_cm-1": 486, "symmetry": "Ag", "relative_intensity": null, "raman_active": true, "kinetic_energy": "O 85%"}, {"frequency_cm-1": 500, "symmetry": "Au (∥ b)", "relative_intensity": 2, "raman_active": false, "kinetic_energy": "O 62%, V 26%"}, {"frequency_cm-1": 521, "symmetry": "Bu (⊥ b)", "relative_intensity": 3, "raman_active": false, "kinetic_energy": "O 65%, P 31%"}, {"frequency_cm-1": 526, "symmetry": "Au (∥ b)", "relative_intensity": 3, "raman_active": false, "kinetic_energy": "O 73%, P 24%"}, {"frequency_cm-1": 545, "symmetry": "Ag", "relative_intensity": null, "raman_active": true, "kinetic_energy": "O 68%, P 23%"}, {"frequency_cm-1": 549, "symmetry": "Bg", "relative_intensity": null, "raman_active": true, "kinetic_energy": "O 72%, P 19%"}, {"frequency_cm-1": 559, "symmetry": "Ag", "relative_intensity": null, "raman_active": true, "kinetic_energy": "O 76%, P 22%"}, {"frequency_cm-1": 562, "symmetry": "Bu (⊥ b)", "relative_intensity": 8, "raman_active": false, "kinetic_energy": "O 76%, P 20%"}, {"frequency_cm-1": 566, "symmetry": "Au (∥ b)", "relative_intensity": 0, "raman_active": false, "kinetic_energy": "O 72%, P 22%"}, {"frequency_cm-1": 567, "symmetry": "Bg", "relative_intensity": null, "raman_active": true, "kinetic_energy": "O 81%, P 17%"}, {"frequency_cm-1": 581, "symmetry": "Ag", "relative_intensity": null, "raman_active": true, "kinetic_energy": "O 69%, P 26%"}, {"frequency_cm-1": 582, "symmetry": "Bg", "relative_intensity": null, "raman_active": true, "kinetic_energy": "O 70%, P 25%"}, {"frequency_cm-1": 583, "symmetry": "Bu (⊥ b)", "relative_intensity": 1, "raman_active": false, "kinetic_energy": "O 72%, P 24%"}, {"frequency_cm-1": 589, "symmetry": "Au (∥ b)", "relative_intensity": 2, "raman_active": false, "kinetic_energy": "O 71%, P 24%"}, {"frequency_cm-1": 608, "symmetry": "Au (∥ b)", "relative_intensity": 2, "raman_active": false, "kinetic_energy": "O 64%, P 24%"}, {"frequency_cm-1": 610, "symmetry": "Bg", "relative_intensity": null, "raman_active": true, "kinetic_energy": "O 66%, P 24%"}, {"frequency_cm-1": 610, "symmetry": "Bu (⊥ b)", "relative_intensity": 2, "raman_active": false, "kinetic_energy": "O 64%, P 24%"}, {"frequency_cm-1": 613, "symmetry": "Ag", "relative_intensity": null, "raman_active": true, "kinetic_energy": "O 66%, P 24%"}, {"frequency_cm-1": 628, "symmetry": "Ag", "relative_intensity": null, "raman_active": true, "kinetic_energy": "O 72%, P 25%"}, {"frequency_cm-1": 639, "symmetry": "Au (∥ b)", "relative_intensity": 10, "raman_active": false, "kinetic_energy": "O 71%, P 23%"}, {"frequency_cm-1": 642, "symmetry": "Bg", "relative_intensity": null, "raman_active": true, "kinetic_energy": "O 70%, P 22%"}, {"frequency_cm-1": 644, "symmetry": "Bu (⊥ b)", "relative_intensity": 9, "raman_active": false, "kinetic_energy": "O 72%, P 25%"}, {"frequency_cm-1": 674, "symmetry": "Au (∥ b)", "relative_intensity": 0, "raman_active": false, "kinetic_energy": "O 75%, P 19%"}, {"frequency_cm-1": 675, "symmetry": "Bu (⊥ b)", "relative_intensity": 4, "raman_active": false, "kinetic_energy": "O 72%, P 20%"}, {"frequency_cm-1": 676, "symmetry": "Ag", "relative_intensity": null, "raman_active": true, "kinetic_energy": "O 72%, P 21%"}, {"frequency_cm-1": 677, "symmetry": "Bg", "relative_intensity": null, "raman_active": true, "kinetic_energy": "O 73%, P 21%"}, {"frequency_cm-1": 936, "symmetry": "Bu (⊥ b)", "relative_intensity": 88, "raman_active": false, "kinetic_energy": "O 72%, V 17%", "motion": "stretches V–O"}, {"frequency_cm-1": 945, "symmetry": "Bg", "relative_intensity": null, "raman_active": true, "kinetic_energy": "O 73%, V 17%", "motion": "stretches V–O"}, {"frequency_cm-1": 945, "symmetry": "Ag", "relative_intensity": null, "raman_active": true, "kinetic_energy": "O 67%, P 24%", "motion": "stretches P–O"}, {"frequency_cm-1": 947, "symmetry": "Ag", "relative_intensity": null, "raman_active": true, "kinetic_energy": "O 74%, V 18%", "motion": "stretches V–O"}, {"frequency_cm-1": 947, "symmetry": "Au (∥ b)", "relative_intensity": 16, "raman_active": false, "kinetic_energy": "O 75%, V 20%", "motion": "stretches V–O"}, {"frequency_cm-1": 949, "symmetry": "Bg", "relative_intensity": null, "raman_active": true, "kinetic_energy": "O 67%, P 21%", "motion": "stretches P–O and V–O"}, {"frequency_cm-1": 953, "symmetry": "Bu (⊥ b)", "relative_intensity": 7, "raman_active": false, "kinetic_energy": "O 69%, P 24%", "motion": "stretches P–O"}, {"frequency_cm-1": 955, "symmetry": "Au (∥ b)", "relative_intensity": 20, "raman_active": false, "kinetic_energy": "O 69%, P 27%", "motion": "stretches P–O"}, {"frequency_cm-1": 977, "symmetry": "Au (∥ b)", "relative_intensity": 10, "raman_active": false, "kinetic_energy": "O 68%, P 17%", "motion": "stretches V–O and P–O"}, {"frequency_cm-1": 978, "symmetry": "Ag", "relative_intensity": null, "raman_active": true, "kinetic_energy": "O 68%, P 19%", "motion": "stretches P–O and V–O"}, {"frequency_cm-1": 979, "symmetry": "Bu (⊥ b)", "relative_intensity": 9, "raman_active": false, "kinetic_energy": "O 72%, V 15%", "motion": "stretches V–O and P–O"}, {"frequency_cm-1": 981, "symmetry": "Bg", "relative_intensity": null, "raman_active": true, "kinetic_energy": "O 63%, P 28%", "motion": "stretches P–O"}, {"frequency_cm-1": 985, "symmetry": "Bu (⊥ b)", "relative_intensity": 100, "raman_active": false, "kinetic_energy": "O 69%, P 29%", "motion": "stretches P–O"}, {"frequency_cm-1": 985, "symmetry": "Ag", "relative_intensity": null, "raman_active": true, "kinetic_energy": "O 60%, P 39%", "motion": "stretches P–O"}, {"frequency_cm-1": 987, "symmetry": "Au (∥ b)", "relative_intensity": 0, "raman_active": false, "kinetic_energy": "O 81%, P 16%", "motion": "stretches P–O"}, {"frequency_cm-1": 990, "symmetry": "Bg", "relative_intensity": null, "raman_active": true, "kinetic_energy": "O 89%", "motion": "stretches P–O"}, {"frequency_cm-1": 993, "symmetry": "Bu (⊥ b)", "relative_intensity": 33, "raman_active": false, "kinetic_energy": "O 79%, P 16%", "motion": "stretches P–O"}, {"frequency_cm-1": 994, "symmetry": "Ag", "relative_intensity": null, "raman_active": true, "kinetic_energy": "O 89%", "motion": "stretches P–O"}, {"frequency_cm-1": 996, "symmetry": "Bg", "relative_intensity": null, "raman_active": true, "kinetic_energy": "O 72%, P 22%", "motion": "stretches P–O"}, {"frequency_cm-1": 996, "symmetry": "Au (∥ b)", "relative_intensity": 57, "raman_active": false, "kinetic_energy": "O 77%, P 22%", "motion": "stretches P–O"}, {"frequency_cm-1": 998, "symmetry": "Bu (⊥ b)", "relative_intensity": 31, "raman_active": false, "kinetic_energy": "O 89%", "motion": "stretches P–O"}, {"frequency_cm-1": 1001, "symmetry": "Ag", "relative_intensity": null, "raman_active": true, "kinetic_energy": "O 84%, P 15%", "motion": "stretches P–O"}, {"frequency_cm-1": 1005, "symmetry": "Bg", "relative_intensity": null, "raman_active": true, "kinetic_energy": "O 90%", "motion": "stretches P–O"}, {"frequency_cm-1": 1009, "symmetry": "Au (∥ b)", "relative_intensity": 0, "raman_active": false, "kinetic_energy": "O 74%, P 23%", "motion": "stretches P–O"}, {"frequency_cm-1": 1016, "symmetry": "Bg", "relative_intensity": null, "raman_active": true, "kinetic_energy": "O 61%, P 38%", "motion": "stretches P–O"}, {"frequency_cm-1": 1016, "symmetry": "Ag", "relative_intensity": null, "raman_active": true, "kinetic_energy": "O 73%, P 24%", "motion": "stretches P–O"}, {"frequency_cm-1": 1017, "symmetry": "Bu (⊥ b)", "relative_intensity": 55, "raman_active": false, "kinetic_energy": "O 63%, P 36%", "motion": "stretches P–O"}, {"frequency_cm-1": 1024, "symmetry": "Au (∥ b)", "relative_intensity": 61, "raman_active": false, "kinetic_energy": "O 70%, P 30%", "motion": "stretches P–O"}, {"frequency_cm-1": 1025, "symmetry": "Ag", "relative_intensity": null, "raman_active": true, "kinetic_energy": "O 61%, P 39%", "motion": "stretches P–O"}, {"frequency_cm-1": 1026, "symmetry": "Au (∥ b)", "relative_intensity": 0, "raman_active": false, "kinetic_energy": "O 66%, P 33%", "motion": "stretches P–O"}, {"frequency_cm-1": 1057, "symmetry": "Au (∥ b)", "relative_intensity": 6, "raman_active": false, "kinetic_energy": "O 66%, P 32%", "motion": "stretches P–O"}, {"frequency_cm-1": 1058, "symmetry": "Bu (⊥ b)", "relative_intensity": 18, "raman_active": false, "kinetic_energy": "O 66%, P 32%", "motion": "stretches P–O"}, {"frequency_cm-1": 1065, "symmetry": "Bg", "relative_intensity": null, "raman_active": true, "kinetic_energy": "O 65%, P 34%", "motion": "stretches P–O"}, {"frequency_cm-1": 1069, "symmetry": "Bu (⊥ b)", "relative_intensity": 53, "raman_active": false, "kinetic_energy": "O 64%, P 35%", "motion": "stretches P–O"}, {"frequency_cm-1": 1072, "symmetry": "Ag", "relative_intensity": null, "raman_active": true, "kinetic_energy": "O 65%, P 35%", "motion": "stretches P–O"}, {"frequency_cm-1": 1098, "symmetry": "Bg", "relative_intensity": null, "raman_active": true, "kinetic_energy": "O 61%, P 38%", "motion": "stretches P–O"}, {"frequency_cm-1": 1137, "symmetry": "Ag", "relative_intensity": null, "raman_active": true, "kinetic_energy": "O 67%, P 30%", "motion": "stretches P–O"}, {"frequency_cm-1": 1146, "symmetry": "Bg", "relative_intensity": null, "raman_active": true, "kinetic_energy": "O 66%, P 31%", "motion": "stretches P–O"}, {"frequency_cm-1": 1163, "symmetry": "Bu (⊥ b)", "relative_intensity": 36, "raman_active": false, "kinetic_energy": "O 65%, P 33%", "motion": "stretches P–O"}, {"frequency_cm-1": 1195, "symmetry": "Au (∥ b)", "relative_intensity": 5, "raman_active": false, "kinetic_energy": "O 65%, P 34%", "motion": "stretches P–O"}]}, "structure": {"cell": {"a": 5.238, "b": 9.218, "c": 16.266, "beta": 92.77}, "sites": [["Ba", "4e", -0.0026, 0.2037, 0.1825], ["V", "4e", 0.1224, 0.684, 0.5639], ["V", "4e", 0.4567, 0.048, 0.3419], ["P", "4e", 0.3805, 0.094, 0.8299], ["P", "4e", 0.3885, 0.2031, 0.5255], ["O", "4e", 0.1368, 0.0713, 0.8779], ["O", "4e", 0.1511, 0.1958, 0.0248], ["O", "4e", 0.1698, 0.6708, 0.117], ["O", "4e", 0.1952, 0.5223, 0.8027], ["O", "4e", 0.347, 0.5152, 0.2585], ["O", "4e", 0.3553, 0.7141, 0.4728], ["O", "4e", 0.3614, 0.1042, 0.4512], ["O", "4e", 0.3739, 0.5569, 0.6195], ["O", "4e", 0.3746, 0.1239, 0.6091], ["O", "4e", 0.3907, 0.2506, 0.2958]], "relaxed_in": "r²SCAN+U (U = 1 eV on V)", "starting_structure": "a measured one from the Crystallography Open Database"}, "ground_state": {"method": "r²SCAN+U", "program": "dft", "energy_above_hull_meV_per_atom": 6, "magnetic_order": "antiferromagnetic"}, "notes_on_the_results": {"notes": ["The second strongest line, at 936 cm⁻¹, is 88% as strong as the strongest, so a small error could make them change places.", "The Born charges, as means over directions and each element's atoms, are 2.89 for Ba, 3.65 for V, 3.94 for P and −1.81 for O. A line's dipole needn't follow from the mean Born charges, since their principal values run from 2.68 to 4.49 for V and from −3.43 to −0.64 for O."]}, "run_times": {"this_property": ["r²SCAN+U finite-difference Γ-point phonons with their ground state (120 atoms, 12 k-points, spin-polarised): 1.9 h on 16 vCPUs (AMD EPYC).", "r²SCAN+U single point with Berry-phase polarisation, 91 runs (120 atoms, 24 k-points, spin-polarised): 83 s to 11 min each on 16 vCPUs, summing to 7.8 h.", "HSE06 single point (120 atoms, 4 k-points, spin-polarised): 57 min on 32 vCPUs (Intel Xeon).", "HSE06 DFPT permittivity and Born charges with their ground state (120 atoms, 4 k-points, further k-points of its own for the field's response, spin-polarised): 71 min on 32 vCPUs (Intel Xeon).", "Together these used 225 vCPU-hours."]}}